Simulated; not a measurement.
{"formula": "CeCu2In", "space_group": "Fm-3m", "property": "Bader charges", "method": {"name": "r²SCAN, with Bader's analysis of the density", "program": "our DFT code", "known_error": "In our tests on over 100 crystals, our DFT code's and VASP's mean charges of an element differed by 0.01 e in the median, and by about 0.3 e at most, in perchlorates, where our DFT code's match a calculation with all the electrons."}, "notes": ["A Bader charge is not an oxidation state: in a salt it's usually smaller, and in an alloy it also counts how the atoms share the space.", "Our own script averages the atoms' charges, and gives any maximum of the density on a bond between two like atoms of a non-metal or metalloid to those atoms.", "Electrons between the atoms, as in an electride, count as an atom's unless the density has a maximum there.", "The remaining notes are on the crystal's structure and ground state.", "r²SCAN leaves the 4f electron of trivalent Ce at the Fermi level, which can make an insulator a metal. A partly filled 4f shell has several states in r²SCAN, and a calculation can end in one that is up to 0.1 eV per atom above the lowest.", "r²SCAN can give a metal moments that are too large, or that the real one lacks, and can choose the wrong order."], "caution": "The crystal's structure or ground state is in some doubt; see the notes after the results.", "values": {"mean_charges_e": {"Ce": 1.31, "Cu": -0.55, "In": -0.21}, "mean_basin_volumes_Å3": {"Ce": 19.9, "Cu": 17.3, "In": 22.1}}, "structure": {"cell": {"a": 6.743}, "sites": [["Ce", "4a", 0, 0, 0], ["Cu", "8c", 0.25, 0.25, 0.25], ["In", "4b", 0.5, 0.5, 0.5]], "relaxed_in": "r²SCAN", "starting_structure": "a measured one from the Crystallography Open Database"}, "ground_state": {"method": "r²SCAN", "program": "our DFT code", "energy_above_hull_meV_per_atom": 32, "magnetic_order": "ferromagnetic", "kind_of_order_is_decided_in_this_method": false}, "notes_on_the_results": {"notes": ["The remaining notes are on the crystal's structure and ground state.", "The magnetic order is undecided, since the lowest states are too close to rank with confidence."]}, "run_times": {"this_property": ["Our DFT code, r²SCAN single point with Bader charges (4 atoms, 14×14×14 k-mesh, spin-polarised): 55 s on 4 vCPUs (AMD EPYC)."]}}